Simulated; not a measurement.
{"formula": "Ba5V3O12Cl", "space_group": "P6_3/m", "property": "Bader charges", "method": {"name": "r²SCAN, with Bader's analysis of the density", "program": "our DFT code", "known_error": "In our tests on over 100 crystals, our DFT code's and VASP's mean charges of an element differed by 0.01 e in the median, and by about 0.3 e at most, in perchlorates, where our DFT code's match a calculation with all the electrons."}, "notes": ["A Bader charge is not an oxidation state: in a salt it's usually smaller, and in an alloy it also counts how the atoms share the space.", "Our own script averages the atoms' charges, and gives any maximum of the density on a bond between two like atoms of a non-metal or metalloid to those atoms.", "The remaining notes are on the crystal's structure and ground state.", "In our tests on thirteen oxides of pentavalent V, the gap in r²SCAN was from 13% narrower than the measured one to 30% wider, and more often wider."], "values": {"mean_charges_e": {"Ba": 1.64, "V": 2.22, "O": -1.17, "Cl": -0.82}, "mean_basin_volumes_Å3": {"Ba": 24.4, "V": 7.6, "O": 16.8, "Cl": 29.8}}, "structure": {"cell": {"a": 10.58, "c": 7.756}, "sites": [["Ba", "4f", "1/3", "2/3", 0.0013], ["Ba", "6h", 0.0101, 0.257, 0.25], ["V", "6h", 0.4058, 0.3706, 0.25], ["O", "6h", 0.1518, 0.6722, 0.25], ["O", "6h", 0.5306, 0.1239, 0.25], ["O", "12i", 0.0964, 0.3558, 0.5742], ["Cl", "2b", 0, 0, 0]], "relaxed_in": "r²SCAN", "starting_structure": "a measured one from the Crystallography Open Database"}, "ground_state": {"method": "r²SCAN", "program": "our DFT code", "energy_above_hull_meV_per_atom": 0, "magnetic_order": "none"}, "run_times": {"this_property": ["Our DFT code, r²SCAN single point with Bader charges (42 atoms, 80 k-points): 25 s on 16 vCPUs (AMD EPYC)."]}}